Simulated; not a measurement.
{"formula": "Cs2HgF4", "space_group": "I4/mmm", "property": "vacancy", "of": {"defect": "Hg vacancy", "charge": 0}, "method": {"name": "r²SCAN supercell, relaxed in a fixed cell", "program": "dft", "known_error": "In 25 pure metals the vacancy's energy was 0.3 eV from the measured one on average and up to 1.1 eV off, and five vacancies other than O's in compounds with a gap were 0.2 to 1.1 eV too low; no alloy or metallic compound was checked, and of magnetic compounds only two oxides, whose O vacancies were 0.3 and 0.9 eV too high."}, "notes": ["It is in a supercell of 63 atoms that repeats every 12.2 Å.", "In the compound the chemical potential of Hg is at most its element's, and wherever it is lower, the vacancy costs less by as much.", "Only the neutral defect was calculated, though in a crystal with a gap a charged one may cost less.", "The values leave out spin–orbit coupling.", "The remaining notes are on the crystal's structure and ground state.", "The gap of a halide in r²SCAN is typically 25 to 35% too narrow, by our tests.", "With spin–orbit coupling a gap in r²SCAN is usually too narrow, so it needn't be nearer the real one than the gap without."], "caution": "Some of these results are doubtful; see the notes after them.", "values": {"formation_energy_with_its_atom_put_in_its_element_eV": 4.11, "the_same_with_no_atom_moved_eV": 5.71, "element_as": "solid Hg (space group R-3m)", "change_of_net_moment_muB": null}, "structure": {"cell": {"a": 4.646, "c": 14.506}, "sites": [["Cs", "4e", 0, 0, 0.3569], ["Hg", "2a", 0, 0, 0], ["F", "4c", 0, 0.5, 0], ["F", "4e", 0, 0, 0.1545]], "relaxed_in": "r²SCAN", "starting_structure": "a calculated one from the Materials Project"}, "ground_state": {"method": "r²SCAN", "program": "dft", "energy_above_hull_meV_per_atom": 0, "magnetic_order": "none"}, "notes_on_the_results": {"notes": ["Relaxing moves the nearest atoms: 6 F by 0.18 to 0.38 Å outwards.", "It has no moment. A state with 2.0 μB lies 0.08 eV lower in this cell. It was set aside, since it lies higher once each has its estimated correction for band filling. That estimate is rough for such a vacancy, so its moment is unsure. The crystal's gap in r²SCAN is 2.59 eV, and the vacancy leaves 2.0 holes in the valence band or near it. Electrons or holes crowd the band of so small a cell, and an estimate of that, 0.37 eV, has been taken off the energy. Even so, the vacancy's energy can lie 0.5 eV from a lone one's.", "Many real oxides, nitrides and halides trap a hole on one or two anions beside a cation's vacancy, and a functional without exact exchange tends to spread it. So such a vacancy's empty levels may lie much deeper in the gap, and nothing here shows that it is a shallow acceptor.", "A learned potential (PET-OMat) gave DFT its first guess, and found no other low minimum by pushing the atoms around this vacancy. From the undistorted crystal, DFT reached the same energy. Two further starting structures for DFT had a new bond between two of the vacancy's anions. Those gave no clearly lower form."]}, "run_times": {"this_property": ["The learned potential PET-OMat, relaxations of a supercell with a vacancy (62 atoms, 1 defect position): 36 s on 16 vCPUs (AMD EPYC).", "r²SCAN relaxation in a fixed cell, 9 runs (4 k-points): from 12 s (62 atoms, 5 steps) to 48 s (62 atoms, spin-polarised, 3 steps) on 16 vCPUs, summing to 3.8 min.", "r²SCAN single point, 6 runs: from 5 s (7 atoms, 144 k-points) to 57 s (62 atoms, 4 k-points, spin-polarised) on 4 vCPUs (AMD EPYC), summing to 3.8 min.", "r²SCAN single point, 5 runs (62 atoms): from 14 s (16 k-points) to 29 s (4 k-points, spin-polarised) on 16 vCPUs, summing to 1.9 min.", "r²SCAN single point, 2 runs (62 atoms, 4 k-points, spin-polarised): 2.7 to 3.8 min each on 4 vCPUs (Intel Xeon).", "Together these used 2.4 vCPU-hours.", "Its runs, timed or not, include those on the perfect crystal, but not any shared ones behind its element's energy."]}}